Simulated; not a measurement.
{"formula": "KSr2Cd2Sb3", "space_group": "Pnma", "property": "refractive index and optical absorption", "method": {"name": "r²SCAN+rVV10 by independent particles, moved to HSE06's gap, without excitons, local fields, phonons or spin–orbit coupling", "program": "dft", "known_error": "In our tests on 54 crystals with direct gaps over 1.2 eV, it missed the refractive index measured below the gap by 3% on average, while Abbe numbers were about a quarter too high, and absorption near the edge was often only half the measured."}, "notes": ["If p, d or f levels of Sb form a band edge, spin–orbit coupling mixes them, which can brighten a weak or forbidden transition, though not one that parity forbids, and can shrink the spread between polarisations.", "The remaining notes are on the crystal's structure and ground state.", "The ground state's band edges weren't searched for again with spin–orbit coupling, so its gap with that may be too wide. The ground state's two gaps alone don't show whether spin–orbit coupling has inverted the bands.", "With spin–orbit coupling a gap in r²SCAN+rVV10 is usually too narrow, unless the bands are inverted, so it needn't be nearer the real one than the gap without."], "caution": "Some of these results are doubtful; see the notes after them.", "structure": {"cell": {"a": 12.703, "b": 4.841, "c": 16.355}, "sites": [["K", "4c", 0.0923, 0.25, 0.0481], ["Sr", "4c", 0.1344, 0.25, 0.7823], ["Sr", "4c", 0.399, 0.25, 0.9251], ["Cd", "4c", 0.1308, 0.25, 0.2821], ["Cd", "4c", 0.1994, 0.25, 0.5779], ["Sb", "4c", 0.29, 0.25, 0.416], ["Sb", "4c", 0.3758, 0.25, 0.6928], ["Sb", "4c", 0.4202, 0.25, 0.1287]], "relaxed_in": "r²SCAN+rVV10", "starting_structure": "a calculated one from the Materials Project"}, "values": {"refractive_index_at_long_wavelengths": 3.3, "electronic_permittivity": 10.9, "refractive_index_at_589_nm": 3.94, "refractive_index_at_589_nm_by_polarisation": {"along a": 3.89, "along b": 3.94, "along c": 3.99}, "birefringence_at_long_wavelengths": 0.074, "birefringence_at_589_nm": 0.099, "abbe_number": null, "onset_of_direct_absorption_at_1_per_μm_eV": 1.09, "onset_above_band_gap_eV": 0.43, "onset_of_direct_absorption_at_10_per_μm_eV": 1.76, "direct_absorption_at_589_nm_per_μm": 12, "efficiency_of_an_ideal_solar_cell_0.5_μm_thick_by_direct_absorption_percent": 15.6}, "ground_state": {"method": "r²SCAN+rVV10", "program": "dft", "energy_above_hull_meV_per_atom": 0, "magnetic_order": "none"}, "notes_on_the_results": {"notes": ["Every transition is moved up by 0.21 eV, which makes the least direct gap 0.66 eV, as in HSE06. That is also its band gap.", "The transition across r²SCAN+rVV10's least direct gap, at Γ, is forbidden or nearly so: its Kane energy 2|p|²/m is under 0.01 eV. The first transition at that point whose mean Kane energy is 1 eV or more lies 0.43 eV higher.", "Direct absorption that is under 1 per μm, but can still matter in a thick piece, begins at the least direct gap of 0.66 eV.", "Some polarisation reaches 1 per μm at 1.06 eV, and at 1.21 eV all of them do, a spread of 0.15 eV. By axis, it is first reached at 1.13 eV along a, 1.06 eV along b and 1.21 eV along c.", "Up to 8 eV, the mean ε₂, smoothed by 0.1 eV, has a peak of 20 at 3.3 eV.", "Light of 589 nm lies above the direct gap, so the index there is the real part of a complex one, which we haven't tested and which can change fast with the wavelength. The mean index rises by 0.6119 from 656 to 486 nm, for an Abbe number of 4.8, which doesn't count, since the crystal absorbs at or near those wavelengths.", "Sunlight (AM1.5G) offers 61.1 mA/cm² above the band gap of 0.66 eV, of which a film 500 nm thick on a mirror, with no reflection at its front, absorbs 44.5. With only the radiative loss of a perfect absorber with that gap, a film's efficiency would be 15.6%.", "Spin–orbit coupling, which is left out, narrows the least direct gap by 0.21 eV, and may move the onsets by as much. A solar cell's efficiency could be far from this one.", "The onsets share the error of HSE06's gap. In our tests on 27 semiconductors to which it gave under 1 eV, HSE06 missed the measured gap by 0.2 eV on average.", "The remaining notes are on the crystal's structure and ground state.", "In r²SCAN+rVV10, a gap as narrow as this crystal's is often half the real one, or less."]}, "run_times": {"this_property": ["HSE06 single point with band energies (32 atoms, 6 k-points, bands at 3 k-points): 49 s on 32 vCPUs (Intel Xeon).", "r²SCAN+rVV10 single point with independent-particle optics (32 atoms, 40 k-points, 20-point k-mesh for the optics, 442 bands, k·p interpolation between the k-points): 2.3 min on 16 vCPUs (AMD EPYC).", "r²SCAN+rVV10 single point with independent-particle optics (32 atoms, 40 k-points, 1 k-point for the optics, 82 empty bands): 63 s on 16 vCPUs (AMD EPYC).", "Together these used 80 vCPU-minutes."]}}